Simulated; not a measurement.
{"formula": "TaMo2Te2Se4", "space_group": "P3m1", "property": "band gap", "method": {"name": "HSE06, without phonons or spin–orbit coupling", "program": "dft", "known_error": "In our tests HSE06 left no gap in two magnets that are measured to have one of about 1 eV or more."}, "notes": ["The calculation keeps the crystal's symmetry, so it could miss a gap that needs orbitals or charges to order, or atoms to pair.", "Spin–orbit coupling, which is left out, can open a gap in a partly filled 4d or 5d shell.", "An atomic sphere holds only a third to three quarters of a 4d or 5d ion's spin.", "The remaining notes are on the crystal's structure and ground state.", "r²SCAN+rVV10 can give a metal moments that are too large, or that the real one lacks, and can choose the wrong order."], "caution": "The crystal's structure or ground state is in some doubt; see the notes after the results.", "structure": {"cell": {"a": 3.387, "c": 21.053}, "sites": [["Ta", "1a", 0, 0, 0], ["Mo", "1a", 0, 0, 0.3607], ["Mo", "1b", "1/3", "2/3", 0.6683], ["Te", "1b", "1/3", "2/3", 0.0937], ["Te", "1b", "1/3", "2/3", 0.9064], ["Se", "1a", 0, 0, 0.5908], ["Se", "1a", 0, 0, 0.7458], ["Se", "1b", "1/3", "2/3", 0.2832], ["Se", "1b", "1/3", "2/3", 0.4382]], "relaxed_in": "r²SCAN+rVV10", "starting_structure": "a calculated one from the Alexandria database"}, "values": {"band_gap_eV": 0.0, "sizes_of_the_largest_moments_within_atomic_spheres_μB": {"Ta": 0.32, "Te": 0.12}}, "ground_state": {"method": "r²SCAN+rVV10", "program": "dft", "energy_above_hull_meV_per_atom": 106, "band_gap_eV": 0.0, "band_gap_with_spin_orbit_eV": 0.0, "magnetic_order": "ferromagnetic", "kind_of_order_is_decided_in_this_method": false}, "notes_on_the_results": {"notes": ["It isn't counted as a half-metal in HSE06: the majority spin has a gap of 0.45 eV, but the Fermi level lies at or beyond its lower edge.", "The remaining notes are on the crystal's structure and ground state.", "The magnetic order is undecided, since the lowest states are too close to rank with confidence.", "The moments vanish in a run with spin–orbit coupling, so the magnetic order that is given may exist only without it."]}, "run_times": {"this_property": ["HSE06 single point with band energies (9 atoms, 144 k-points, bands at 5 k-points, spin-polarised): 2.3 min on 16 vCPUs (AMD EPYC).", "HSE06 single point with band energies (9 atoms, 144 k-points, bands at 5 k-points, spin-polarised): 1.7 min on 32 vCPUs (Intel Xeon).", "PBEsol+U single point, 4 runs (9 atoms, 25 k-points, spin-polarised): 9 to 30 s each on 4 vCPUs (AMD EPYC), summing to 63 s.", "PBEsol+U search for the lowest filling of the orbitals (9 atoms, 25 k-points, spin-polarised, light settings): 3.3 min on 4 vCPUs (AMD EPYC).", "Together these used 1.8 vCPU-hours."]}}